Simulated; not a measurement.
{"formula": "C8H16Au2N8Zn", "space_group": "C2/m", "property": "electric field gradients and quadrupole couplings", "method": {"name": "r²SCAN+rVV10", "program": "dft", "known_error": "These runs use's own PAW data, which differ from the ground state's."}, "notes": ["The gradients are for atoms at rest. Vzz is the tensor's principal value of largest size. A coupling is the size of eQVzz/h, for the isotope's tabulated quadrupole moment Q (Stone, IAEA, INDC(NDS)-0833, 2021). A site's number counts its element's sites in the structure's order.", "Spin–orbit coupling is left out, which can move the gradients at and beside Au. In our tests it moved some heavy elements' by next to nothing, and Bi's in Bi₂Se₃ by over half.", "Our tests had no ²H, and no ¹⁴N in a molecule. Where water or a CH₃, NH₃ or NH₄ group turns, a measured coupling is an average, and can be far smaller.", "The remaining notes are on the crystal's structure and ground state.", "The gap in r²SCAN+rVV10 is typically 20 to 30% too narrow, by our tests.", "With spin–orbit coupling a gap in r²SCAN+rVV10 is usually too narrow, so it needn't be nearer the real one than the gap without."], "structure": {"cell": {"a": 10.383, "b": 13.021, "c": 6.194, "beta": 121.41}, "sites": [["Zn", "2a", 0, 0, 0], ["Au", "2b", 0, 0.5, 0], ["Au", "2d", 0, 0.5, 0.5], ["C", "4h", 0, 0.3479, 0.5], ["C", "4i", 0.2842, 0, 0.8949], ["C", "8j", 0.0847, 0.2156, 0.0929], ["N", "4h", 0, 0.2587, 0.5], ["N", "4i", 0.1615, 0, 0.8541], ["N", "8j", 0.1234, 0.1226, 0.2502], ["H", "8j", 0.0913, 0.1328, 0.3788], ["H", "8j", 0.119, 0.2859, 0.206], ["H", "8j", 0.1433, 0.2122, -0.0107], ["H", "8j", 0.2368, 0.1114, 0.3484]], "relaxed_in": "r²SCAN+rVV10", "starting_structure": "a measured one from the Crystallography Open Database"}, "values": {"sites": {"Zn": {"Vzz_1e21_V_per_m2": 10.2, "asymmetry": 0.19, "isotope": "67Zn", "quadrupole_coupling_size_MHz": 30.1, "highest_NQR_line_MHz": 8.95}, "Au1": {"Vzz_1e21_V_per_m2": -84.9, "asymmetry": 0.19, "Vzz_axis": "towards a neighbouring C", "isotope": "197Au", "quadrupole_coupling_size_MHz": 1123, "highest_NQR_line_MHz": 565}, "Au2": {"Vzz_1e21_V_per_m2": -86.8, "asymmetry": 0.31, "Vzz_axis": "along b (towards a neighbouring C)", "isotope": "197Au", "quadrupole_coupling_size_MHz": 1147, "highest_NQR_line_MHz": 583}, "C1": {"Vzz_1e21_V_per_m2": -5.56, "asymmetry": 0.01}, "C2": {"Vzz_1e21_V_per_m2": -5.81, "asymmetry": 0.05}, "C3": {"Vzz_1e21_V_per_m2": 2.71, "asymmetry": 0.31}, "N1": {"Vzz_1e21_V_per_m2": -8.66, "asymmetry": 0.12, "isotope": "14N", "quadrupole_coupling_size_MHz": 4.28, "highest_NQR_line_MHz": 3.34}, "N2": {"Vzz_1e21_V_per_m2": -7.58, "asymmetry": 0.04, "isotope": "14N", "quadrupole_coupling_size_MHz": 3.75, "highest_NQR_line_MHz": 2.85}, "N3": {"Vzz_1e21_V_per_m2": -6.82, "asymmetry": 0.33, "isotope": "14N", "quadrupole_coupling_size_MHz": 3.37, "highest_NQR_line_MHz": 2.8}, "H1": {"Vzz_1e21_V_per_m2": 3.21, "asymmetry": 0.11, "isotope": "2H", "quadrupole_coupling_size_MHz": 0.222, "highest_NQR_line_MHz": 0.173}, "H2": {"Vzz_1e21_V_per_m2": 2.61, "asymmetry": 0.06, "isotope": "2H", "quadrupole_coupling_size_MHz": 0.18, "highest_NQR_line_MHz": 0.138}, "H3": {"Vzz_1e21_V_per_m2": 2.59, "asymmetry": 0.05, "isotope": "2H", "quadrupole_coupling_size_MHz": 0.179, "highest_NQR_line_MHz": 0.136}, "H4": {"Vzz_1e21_V_per_m2": 3.44, "asymmetry": 0.11, "isotope": "2H", "quadrupole_coupling_size_MHz": 0.238, "highest_NQR_line_MHz": 0.185}}}, "ground_state": {"method": "r²SCAN+rVV10", "program": "dft", "energy_above_hull_meV_per_atom": 156, "magnetic_order": "none"}, "notes_on_the_results": {"notes": ["By Löwdin's projections in the DFT code, Au1's d orbitals hold 9.50 electrons, and dxy + dx²−y² − (dxz + dyz)/2 − dz² is +0.38, with z along the axis of Vzz; Au2's d orbitals hold 9.50 electrons, and dxy + dx²−y² − (dxz + dyz)/2 − dz² is +0.37, with z along the axis of Vzz. These counts move charge from anions to cations, so they compare only between sites with like neighbours, and to about 0.03 electron. A positive imbalance makes Vzz more positive, but uneven p orbitals, which aren't counted, often outweigh it.", "The gradient at Au1 and Au2 is less sure than the known error says. Those of linear gold(I) were 11 to 38% too small, and those of square-planar gold(III) up to 1.9 mm/s off, most of all where the measured one is near zero.", "The remaining notes are on the crystal's structure and ground state.", "Its volume ends 7% smaller than in the measured structure from which it began. The calculation leaves out thermal and zero-point expansion."]}, "run_times": {"this_property": ["r²SCAN+rVV10 single point with electric field gradients (35 atoms, 120 k-points): 24 s on 4 vCPUs (Intel Xeon).", "r²SCAN+rVV10 single point (35 atoms, 120 k-points): 20 s on 16 vCPUs (AMD EPYC).", "Together these used 6.9 vCPU-minutes."]}}